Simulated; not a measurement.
{"formula": "BaSrMgSbP", "space_group": "Cmc2_1", "property": "lattice thermal conductivity", "of": {"temperature_K": 300}, "method": {"name": "the phonons' Boltzmann equation with three-phonon, four-phonon and isotope scattering, and wave-like tunnelling between branches, on forces from r²SCAN+rVV10", "program": "The DFT code, phono3py 4.13 and FourPhonon 1.3, with our own scripts for the force constants", "known_error": "In our test of r²SCAN near 300 K on 44 crystals that are bonded in three dimensions, it lay typically 13% above single crystals' measured values and 50% above polycrystals', and one in ten was off by a factor of 2."}, "notes": ["The crystal is taken as perfectly ordered, and any mixing of its elements on one kind of site, as in a solid solution, would usually lower the conductivity, and greatly if their masses differ widely.", "The conductivity is a mean over directions, for the perfect lattice as it is at 0 K, whether or not that survives to this temperature.", "The force constants were fitted to the forces in 142 randomly displaced supercells, with Born charges found by perturbation theory with r²SCAN.", "The strongest bonds set the cubic forces' share, which says little of a loosely held atom.", "The carriers' medians are weighted by the heat that each mode carries, and that of the free path needn't be the product of the other two. These medians follow whichever modes still carry the heat, so more scattering can raise them.", "The carriers' speed along a direction is only its part that way, and the figures that name no direction are of the mean.", "Branches are counted from the lowest at each wavevector.", "The phonons' mesh has 810 wavevectors, and a listed mode's share of the heat is that of all its equivalent wavevectors together. The modes nearest Γ also stand for the longer waves that the mesh misses, so their shares, and those of the lowest frequencies, depend on the mesh.", "Tunnelling between branches is in the conductivity, and is left out of the shares of the heat and of the medians.", "Wavevectors q are in the reciprocal axes of the conventional cell.", "The values leave out spin–orbit coupling.", "The remaining notes are on the crystal's structure and ground state.", "Without spin–orbit coupling, a narrow gap in r²SCAN+rVV10 of a compound of Sb, Te, Hg or Tl can be too wide as well as too narrow."], "caution": "Some of these results are doubtful; see the notes after them.", "values": {"conductivity_W_per_m_K": 2.8, "conductivity_by_axis_W_per_m_K": {"a": 4.2, "b": 1.8, "c": 2.5}, "isotopically_pure_conductivity_W_per_m_K": 2.9, "conductivity_in_100_nm_grains_W_per_m_K": 1.9, "conductivity_by_axis_within_one_100_nm_grain_W_per_m_K": {"a": 3.1, "b": 1.1, "c": 1.6}, "frequency_below_which_heat_is_carried_in_100_nm_grains_cm-1": {"50%": 53, "90%": 161}, "percent_of_heat_by_the_lowest_three_branches_in_100_nm_grains": 56, "lattice_thermal_diffusivity_mm2_per_s": 2.3, "isochoric_heat_capacity_MJ_per_m3_K": 1.23, "heat_carriers": {"median_free_path_nm": 32, "median_speed_km_per_s": 1.9, "median_lifetime_ps": 17, "percent_of_heat_capacity_that_carries_half_the_heat": 1.5}, "heat_carriers_along_the_best_direction": {"median_speed_km_per_s": 1.7, "median_lifetime_ps": 13, "percent_of_heat_capacity_that_carries_half_the_heat": 1.6}, "heat_carriers_along_the_worst_direction": {"median_speed_km_per_s": 1.5, "median_lifetime_ps": 23, "percent_of_heat_capacity_that_carries_half_the_heat": 0.29}, "frequency_below_which_heat_is_carried_cm-1": {"50%": 40, "90%": 125}, "percent_of_heat_by_frequency_cm-1": {"0 to 20": 16, "20 to 40": 33, "40 to 60": 21, "60 to 80": 12, "80 to 100": 6, "100 to 120": 2, "120 to 140": 3, "140 to 160": 1, "160 to 180": 2, "180 to 200": 2, "over 200": 4}, "percent_of_heat_by_branch": {"1": 24, "2": 20, "3": 25, "4": 7, "5": 3, "6": 2, "7 to 30": 19}, "modes_that_carry_the_most_heat": [{"branch": 3, "at": "q = (0, 0, 1/9)", "equivalent_wavevectors": 2, "frequency_cm-1": 18, "speed_km_per_s": 3.7, "lifetime_ps": 140, "percent_of_heat": 3.4}, {"branch": 3, "at": "q = (1/15, 0, 0)", "equivalent_wavevectors": 2, "frequency_cm-1": 21, "speed_km_per_s": 4.3, "lifetime_ps": 89, "percent_of_heat": 3.1}, {"branch": 1, "at": "q = (1/15, 0, 1/9)", "equivalent_wavevectors": 4, "frequency_cm-1": 15, "speed_km_per_s": 2.1, "lifetime_ps": 170, "percent_of_heat": 2.6}, {"branch": 3, "at": "q = (1/15, 0, 1/9)", "equivalent_wavevectors": 4, "frequency_cm-1": 29, "speed_km_per_s": 4.2, "lifetime_ps": 37, "percent_of_heat": 2.2}, {"branch": 3, "at": "q = (0, 1/3, 1/9)", "equivalent_wavevectors": 4, "frequency_cm-1": 29, "speed_km_per_s": 3.3, "lifetime_ps": 46, "percent_of_heat": 2.1}, {"branch": 3, "at": "q = (0, 1/3, 0)", "equivalent_wavevectors": 2, "frequency_cm-1": 24, "speed_km_per_s": 3.5, "lifetime_ps": 55, "percent_of_heat": 1.9}, {"branch": 3, "at": "q = (1/15, 1/3, 1/9)", "equivalent_wavevectors": 8, "frequency_cm-1": 38, "speed_km_per_s": 3.8, "lifetime_ps": 18, "percent_of_heat": 1.7}, {"branch": 2, "at": "q = (1/15, 1/3, 1/9)", "equivalent_wavevectors": 8, "frequency_cm-1": 21, "speed_km_per_s": 2.2, "lifetime_ps": 48, "percent_of_heat": 1.6}], "heat_capacity_weighted_anharmonic_linewidth_percent_of_frequency": 1.3, "cubic_forces_at_classical_thermal_displacements_percent_of_harmonic": 18, "four_phonon_percent_of_heat_carrying_phonons_scattering": 5, "tunnelling_percent_of_conductivity": 3}, "structure": {"cell": {"a": 4.579, "b": 17.342, "c": 8.055}, "sites": [["Ba", "4a", 0, 0.2185, 0], ["Sr", "4a", 0, 0.0365, 0.3668], ["Mg", "4a", 0, 0.4062, 0.2059], ["Sb", "4a", 0, 0.4329, 0.572], ["P", "4a", 0, 0.1592, 0.6277]], "relaxed_in": "r²SCAN+rVV10", "starting_structure": "a calculated one from the Open Quantum Materials Database"}, "ground_state": {"method": "r²SCAN+rVV10", "program": "dft", "energy_above_hull_meV_per_atom": 19, "magnetic_order": "none"}, "notes_on_the_results": {"notes": ["The conductivity would be 5% higher without four-phonon scattering, and 1% lower in the relaxation-time approximation.", "Our own correction for the longest sound waves, which phono3py's mesh samples poorly, gives 11% of the conductivity.", "The grains' walls are taken to scatter every phonon. The conductivity in grains includes 0.09 W/(m K) of tunnelling, which was calculated again with the walls' scattering added to the modes' widths. The values by axis within one grain include tunnelling.", "Tunnelling isn't calculated again for the mean values without four-phonon scattering and with one isotope of each element, but is held at 0.09 W/(m K).", "By the fitted force constants, the lowest optical mode at Γ is 46 cm⁻¹, with 49% of its kinetic energy on Ba, 36% on Sb and 10% on Sr; and the lowest mode of the waves that double the cell, at q = (0, 0, 1/2), is 32 cm⁻¹, with 45% of its kinetic energy on Ba, 29% on Sb and 19% on Sr. Under 40 cm⁻¹ the fit can be off by tens of cm⁻¹, and can hide a weak instability. A mode can be low because its atoms are heavy, so these shares needn't show which atom is held most loosely.", "A separate calculation of its harmonic spectrum, by frozen waves, found no imaginary mode at its own wavevectors."]}, "run_times": {"this_property": ["Drawing of randomly displaced supercells: 2 s on 4 vCPUs (AMD EPYC).", "r²SCAN+rVV10 single point, 146 runs: from 6 s (50 atoms, 4 k-points) to 22 s (50 atoms, 9 k-points) on 16 vCPUs (AMD EPYC), summing to 28 min.", "r²SCAN DFPT permittivity and Born charges with their ground state (10 atoms, 80 k-points, 640-point k-mesh for the density and further k-points of its own for the field's response): 97 s on 16 vCPUs (AMD EPYC).", "phono3py and FourPhonon, phonon Boltzmann transport with three-phonon scattering and randomly sampled four-phonon processes, after a fit of force constants to given forces (10 atoms, 810 three-phonon q-points): 3.6 min on 16 vCPUs (Intel Xeon).", "Together these used 8.9 vCPU-hours."]}}